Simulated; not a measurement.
{"material": "amorphous Ge₄₂Te₃₅Se₂₃", "family": "selector and phase-change alloys", "design": {"base": "Ge", "second": "Te", "second_percent": 35, "third": "Se", "third_percent": 23, "fourth": null, "fourth_percent": 0}, "nominal_atomic_percent": {"Ge": 42.0, "Se": 23.0, "Te": 35.0}, "method": "One cell of this glass, which learned potentials quenched from the melt and DFT then relaxed. One cell's values scatter about the glass's. The melts were cooled under a load, which was chosen to bring six trial glasses near their measured densities. So fast a quench leaves more disorder than a real glass has, and the composition may really crystallise or unmix. VASP then calculated the cells in r²SCAN+rVV10 at one k-point, without spin. A cell counts as relaxed if no force is over 0.15 eV/Å. A learned potential proposes how the ions follow a strain or a field, and directions in which it slides are pinned. That can leave one cell's modulus a fifth too high. The moduli are Voigt's averages, an upper bound. Neighbours are counted within 0.4 Å of the sum of their covalent radii but not across four-membered rings, and their means are over the atoms. The mean bond length averages each kind of bond's median. The formation energy is from the elements' crystals and molecules, whose runs had their own cutoff and k-meshes, with no correction. The electrons' responses are plain r²SCAN's. The spectrum is of independent electrons on a finer mesh, with the empty bands raised by HSE06's shift. Tauc's line is fitted where α is 100,000 to 400,000 per cm. The index is at 1550 nm, from that spectrum alone. The index leaves out the defects' absorption, below the Tauc gap or under 0.25 eV in r²SCAN. A nearly gapless cell's index can be a fifth from the others'.", "check_against_measurements": {"summary": "Against measurements on chalcogenide films and glasses, this method's mean error, and its root-mean-square error in a change, were: density 3% low and 4% (32 cases, and 1 with no value); Young's modulus 14% low and 20% (32 cases); index 7% high and 11% (18 cases); dielectric constant κ 4% high and 24% (8 cases, and 2 with no value); Tauc gap 22% low and 29% (27 cases). Over amorphous materials of all sorts, they were 1% high and 2% for 50 bond lengths, and 1% high and 13% for 53 coordination numbers. Between like materials the Tauc gap did no better than predicting no change. There were too few cases to judge dielectric constant κ. No formation energy or thermal conductivity was compared.", "properties": {"density": {"bar": "met", "least_change_taken_as_resolved": "10%"}, "Young's modulus": {"bar": "missed, with an error in a change of 20%, against a bar of 13% and 44% for predicting no change", "least_change_taken_as_resolved": "22%"}, "refractive index": {"bar": "missed, with an error in a change of 11%, against a bar of 3.5% and 22% for predicting no change", "least_change_taken_as_resolved": "13%"}, "mean bond length": {"bar": "missed, with an error in a change of 2.7% among films, against a bar of 2% and 22% for predicting no change", "least_change_taken_as_resolved": "4%"}, "mean coordination number": {"bar": "missed, with an error in a change of 13% (15% among films), against a bar of 10% and 69% for predicting no change", "least_change_taken_as_resolved": "17%"}}, "failed": {"Tauc gap, between like materials": "an error in a change of 29%, against a bar of 9% and 24% for predicting no change"}}, "atoms_in_the_cell": {"Ge": 42, "Se": 23, "Te": 35}, "density_g_per_cm3": 5.22, "youngs_modulus_gpa": 25.001, "mean_coordination": 2.88, "mean_bond_length_angstrom": 2.621, "formation_energy_ev_per_atom": -0.034, "bulk_modulus_gpa": 20.556, "shear_modulus_gpa": 9.636, "failures": [], "structure_from_the_learned_potential": {"cubic_cell_side_angstrom": 14.302, "positions_angstrom": {"Ge": [[3.836, 9.058, 12.566], [11.02, 5.24, 12.839], [0.96, 7.545, 7.979], [10.293, 10.641, 7.088], [12.416, 7.025, 0.937], [8.267, 1.989, 7.133], [0.289, 5.956, 4.335], [10.817, 1.056, 1.349], [9.919, 8.556, 12.49], [11.858, 11.526, 4.178], [6.988, 2.192, 3.476], [4.129, 8.589, 7.946], [11.599, 12.865, 12.01], [8.808, 5.151, 5.341], [12.993, 0.443, 3.007], [3.501, 1.03, 11.152], [3.954, 0.91, 1.774], [9.51, 8.739, 3.767], [7.284, 0.745, 0.216], [10.781, 6.582, 6.383], [9.865, 1.007, 11.928], [13.463, 13.78, 6.743], [14.191, 0.832, 10.311], [11.609, 8.6, 10.593], [2.693, 14.247, 7.854], [7.247, 6.008, 3.506], [7.707, 13.167, 9.543], [4.216, 6.241, 10.437], [1.619, 3.718, 8.957], [7.147, 11.073, 0.038], [1.6, 8.854, 2.167], [4.09, 8.492, 2.172], [13.695, 9.802, 5.199], [14.064, 11.197, 9.014], [7.869, 5.682, 9.659], [5.774, 12.274, 7.029], [9.69, 3.855, 9.497], [3.789, 5.615, 13.743], [9.328, 11.684, 10.851], [1.039, 2.672, 3.379], [3.338, 4.951, 2.273], [3.59, 11.573, 0.596]], "Se": [[5.39, 12.495, 9.372], [2.231, 2.806, 1.257], [2.144, 9.325, 9.231], [5.188, 1.584, 13.95], [2.427, 6.757, 11.961], [5.193, 7.727, 0.077], [2.409, 13.564, 0.756], [8.286, 7.602, 2.077], [8.085, 13.203, 13.281], [9.423, 9.867, 9.249], [2.292, 4.292, 4.637], [1.959, 9.976, 14.145], [11.159, 4.895, 0.851], [11.692, 13.9, 5.073], [5.037, 10.18, 6.273], [10.611, 2.607, 7.734], [10.232, 6.3, 8.925], [5.056, 11.564, 13.039], [1.004, 0.38, 3.896], [4.793, 10.787, 2.505], [7.365, 0.052, 2.475], [7.959, 10.011, 12.163], [9.051, 2.273, 13.977]], "Te": [[13.175, 4.755, 6.465], [6.466, 4.12, 1.793], [11.525, 3.161, 11.279], [13.14, 10.574, 11.72], [1.713, 8.138, 5.329], [9.283, 11.305, 3.452], [13.14, 12.081, 1.829], [9.343, 2.673, 4.449], [7.686, 1.397, 10.269], [4.443, 13.643, 5.178], [1.487, 2.909, 11.469], [8.613, 8.489, 6.192], [1.788, 13.188, 10.273], [12.99, 1.979, 0.034], [10.751, 12.723, 0.394], [12.022, 13.125, 8.826], [0.631, 1.691, 7.289], [5.344, 1.922, 5.524], [1.058, 6.373, 1.336], [8.339, 12.964, 6.95], [4.228, 2.006, 8.74], [0.909, 11.926, 6.249], [12.895, 3.41, 3.471], [4.942, 7.074, 4.257], [3.28, 5.727, 8.029], [10.838, 9.179, 0.494], [5.799, 8.261, 10.041], [13.029, 6.765, 12.364], [12.716, 9.012, 7.585], [8.632, 6.244, 12.528], [11.935, 7.627, 3.757], [13.941, 14.114, 12.914], [5.344, 4.372, 11.777], [6.959, 4.567, 7.083], [13.737, 5.415, 9.152]]}}, "structure_relaxed_by_dft": {"cubic_cell_side_angstrom": 14.372, "positions_angstrom": {"Ge": [[3.909, 9.095, 12.591], [11.016, 5.153, 12.783], [0.601, 8.026, 8.039], [9.941, 10.685, 7.066], [12.755, 6.982, 0.357], [8.506, 2.034, 6.97], [0.199, 6.025, 4.363], [11.105, 1.177, 1.381], [10.079, 8.538, 12.564], [11.909, 11.617, 4.228], [6.903, 2.251, 3.601], [4.053, 8.48, 7.956], [11.775, 12.972, 12.158], [8.926, 5.342, 5.274], [13.173, 0.387, 2.994], [3.215, 0.77, 11.606], [4.016, 0.982, 1.818], [9.483, 8.845, 3.812], [7.374, 0.721, 0.332], [10.911, 6.812, 6.391], [9.843, 0.903, 12.029], [13.451, 13.945, 6.771], [14.243, 0.842, 10.384], [11.463, 8.589, 10.405], [2.39, 14.178, 7.804], [7.253, 6.141, 3.474], [7.744, 13.151, 9.691], [4.344, 6.176, 10.479], [2.408, 3.201, 8.976], [7.188, 11.075, 0.201], [1.58, 9.008, 2.135], [4.08, 8.492, 2.147], [13.751, 9.893, 5.094], [13.92, 11.451, 9.162], [7.883, 5.753, 9.703], [5.629, 12.257, 7.175], [9.688, 3.836, 9.532], [3.885, 5.594, 13.781], [9.474, 11.682, 10.945], [1.033, 2.757, 3.258], [3.443, 5.015, 2.301], [3.661, 11.63, 0.623]], "Se": [[5.424, 12.38, 9.54], [2.349, 2.904, 1.183], [2.11, 9.308, 9.368], [5.272, 1.467, 14.008], [2.54, 6.728, 12.002], [5.232, 7.809, 0.039], [2.491, 13.614, 0.857], [8.244, 7.79, 2.051], [8.219, 13.207, 13.551], [9.333, 9.854, 9.322], [2.245, 4.344, 4.568], [1.97, 10.078, 14.246], [11.441, 4.97, 0.747], [11.726, 14.028, 5.029], [4.735, 10.277, 6.343], [10.745, 2.66, 7.75], [10.281, 6.269, 9.017], [5.167, 11.594, 13.153], [1.093, 0.503, 3.926], [4.791, 10.779, 2.546], [7.299, 0.081, 2.635], [8.135, 10.017, 12.413], [9.121, 2.255, 14.097]], "Te": [[13.143, 4.884, 6.407], [6.272, 4.182, 1.853], [11.508, 3.043, 11.299], [13.095, 10.575, 11.651], [1.683, 7.982, 5.655], [9.353, 11.418, 3.488], [13.337, 12.075, 1.951], [9.357, 2.852, 4.307], [7.75, 1.361, 10.28], [4.299, 13.781, 5.416], [1.48, 2.941, 11.434], [8.363, 8.57, 6.156], [1.696, 13.136, 10.33], [13.162, 2.065, 14.261], [10.975, 12.812, 0.462], [11.933, 13.286, 8.841], [0.568, 1.871, 7.439], [5.344, 1.966, 5.73], [0.917, 6.611, 1.103], [8.198, 12.934, 7.013], [4.344, 1.434, 9.142], [0.891, 12.131, 6.223], [12.91, 3.431, 3.441], [4.944, 7.146, 4.269], [3.463, 5.489, 8.108], [11.274, 9.145, 0.474], [5.84, 8.295, 10.069], [13.088, 6.614, 12.144], [12.707, 9.353, 7.537], [8.667, 6.28, 12.641], [11.947, 7.816, 3.811], [14.157, 14.18, 13.02], [5.47, 4.346, 11.909], [7.165, 4.566, 7.067], [14.063, 5.741, 8.921]]}}, "run_times": ["melt and quench on a learned NEP in LAMMPS, and an anneal on PET-MAD-S 1.6, 6 runs (100 atoms): 845 to 1,265 s each on 4 vCPUs (AMD EPYC).", "r²SCAN+rVV10 relaxation in VASP, 6 runs (100 atoms): 680 to 1,630 s each on 16 vCPUs (AMD EPYC, Intel Xeon).", "r²SCAN response to a field in VASP, 3 runs (100 atoms): 1,323 to 7,307 s each on 16 vCPUs (AMD EPYC, Intel Xeon).", "r²SCAN+rVV10 force constants in VASP, 2 runs (100 atoms): 595 to 1,056 s each on 16 vCPUs (AMD EPYC, Intel Xeon).", "r²SCAN+rVV10 elastic constants in VASP, 6 runs (100 atoms): 834 to 1,247 s each on 16 vCPUs (AMD EPYC).", "HSE06 levels in VASP, 4 runs (100 atoms): 160 to 351 s each on 16 vCPUs (AMD EPYC, Intel Xeon).", "r²SCAN optical spectrum in VASP, 4 runs (100 atoms): 342 to 907 s each on 16 vCPUs (AMD EPYC, Intel Xeon).", "r²SCAN response to a field in VASP, with no result: 158 s on 16 vCPUs (AMD EPYC)."]}